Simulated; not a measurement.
{"formula": "NiAl", "space_group": "Pm-3m", "property": "dilute substitutional solute", "of": {"solute": "Ru"}, "method": {"name": "r²SCAN supercell, relaxed in a fixed cell and corrected for its strain", "program": "dft", "known_error": "In pure non-magnetic metals, plain r²SCAN missed 22 measured heats of solution by 0.13 eV on average and up to 0.5, 32 changes of volume by 0.6 Å³ and up to 3.8, with transition metals' the worst, and 18 bindings with a vacancy by 0.07 eV and up to 0.2, and all three heats at saturation were 0.3 to 0.7 eV too high; no compound was checked."}, "notes": ["One atom of Ru took the place of one of Ni or Al in a supercell of 64 atoms that repeats every 9.9 Å, and the atoms were relaxed in the fixed cell. Each of two unlike sites was calculated.", "No site between the atoms was calculated. Each relaxation kept its starting symmetry, so a lower form with less would have been missed. Zero-point motion and the entropy of vibrations are left out."], "caution": "The crystal's structure or ground state is in some doubt; see the notes after the results.", "values": {"replaces": "Ni", "heat_of_solution_from_its_element_eV": -0.9, "chemical_potential_of_the_replaced_atom_for_that_heat_from_its_element_eV": -0.83, "heat_of_solution_at_saturation_eV": 0.34, "change_of_volume_Å3_per_solute_atom": 3.9, "strongest_binding_with_a_neighbouring_vacancy_that_is_not_rare_at_that_chemical_potential_eV": -0.07, "that_vacancy_is_of": "Ni"}, "structure": {"cell": {"a": 2.863}, "sites": [["Ni", "1a", 0, 0, 0], ["Al", "1b", 0.5, 0.5, 0.5]], "relaxed_in": "r²SCAN", "starting_structure": "a measured one from the Crystallography Open Database"}, "ground_state": {"method": "r²SCAN", "program": "dft", "energy_above_hull_meV_per_atom": 0, "magnetic_order": "none"}, "notes_on_the_results": {"notes": ["Its heat of solution on Ni is −0.90 eV, counted from hcp Ru (space group P6_3/mmc), so dissolving it gives off heat. That is for the growth of the host that favours the solute most, with a chemical potential, counted from the element at 0 K, of −0.83 eV for Ni, in equilibrium with solid Ni₃Al₄ from the Materials Project. It would be 0.99 eV on Al, in the growth that favours each. So those differences aren't site preferences. In a growth in which the host is poorest in Ni, the Ru prefers the site of Ni to that of Al by 2.51 eV. In a growth in which the host is poorest in Al, the Ru prefers the site of Ni to that of Al by 1.26 eV. At saturation the heat on Ni is 0.34 eV, with chemical potentials, counted from the elements at 0 K, of −0.62 eV for Ru and −0.21 eV for Ni, in equilibrium with solid NiRuAl₂ from OQMD. That heat depends on how stable solid NiRuAl₂ really is, for which only a predicted structure was used. The higher that is, the less dissolves.", "Relaxing moves the nearest atoms: 8 Al by 0.03 Å outwards on average; 6 Ni by 0.01 Å inwards on average. By the cell's stress and the host's bulk modulus, each atom of Ru would swell the crystal by 3.9 Å³, or 33% of a mean atom's volume. The Ru has next to no moment.", "Its binding energy with a vacancy of Ni at 2.86 Å is −0.07 eV, so they repel. There the Ru, which is on Ni, moves 0.06 Å away from the empty site. With other neighbours it is −0.03 eV for Al at 2.48 Å. Each is counted from the solute and the vacancy in cells of their own, with every cell corrected for its strain. A lone vacancy takes 0.20 eV on Ni and 2.23 eV on Al, in the growth for which the heat of solution is given. A kind that takes over 0.3 eV more than the cheapest is rare, and its binding doesn't count.", "The remaining notes are on the crystal's structure and ground state.", "Learned potentials relaxed some other structures of this formula and put them higher, and DFT didn't calculate them, so one may still be lower."]}, "run_times": {"this_property": ["Choice of a supercell: 3 s on 16 vCPUs (Intel Xeon).", "r²SCAN single point, 3 runs (2 atoms, 6,912 k-points): 9 to 10 s each on 4 vCPUs (Intel Xeon), summing to 28 s.", "r²SCAN single point, 14 runs: from 22 s (64 atoms, 3×3×3 k-mesh, spin-polarised) to 1.8 min (63 atoms, 6×6×6 k-mesh) on 16 vCPUs, summing to 11 min.", "r²SCAN relaxation in a fixed cell, 12 runs (3×3×3 k-mesh): from 12 s (64 atoms, 4 steps) to 66 s (63 atoms, 4 steps) on 16 vCPUs, summing to 5.6 min.", "Together these used 4.6 vCPU-hours.", "Its runs, timed or not, include those on the perfect crystal, but not any shared ones behind its elements' energies and its competing phases."]}}